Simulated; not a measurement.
{"formula": "AgPdF4", "space_group": "C2/c", "property": "orbital make-up of the electronic states", "method": {"name": "r²SCAN, with Löwdin's projections of the states", "program": "our DFT code", "known_error": "In our tests on 61 crystals, our DFT code and VASP agreed within 0.05 eV on a centre and 1 point on a share nine times in ten, but another choice of orbitals often changes a share by 10 to 60% of itself, and typically moves a centre by 0.1 eV, or by 0.3 for an early metal's d and 0.7 for a metal's p."}, "notes": ["Our DFT code projects the states on free atoms' orbitals, made orthogonal by Löwdin's method, and our own script averages over energy, so counts and shares are approximate.", "A shell's centre is the mean energy of the middle 80% of its filled states, over all its element's atoms, and its marks are the means around their 10% and 90% points. Its count includes its share of the bonds, so a formally empty shell has one too.", "What a shell has below the lowest energy that is counted, as in the 2s bands of N, O and F, is left out, so its count can be short.", "Energies are from the valence-band top, and states are counted down to −12 eV. A shell may have gaps between its marks, so its centre is a mean and needn't be a level. Weight in a distant band can pull a mark far out, and the centre too.", "The shares of the highest filled and the lowest empty state are means over any states that are degenerate with them. Those within 0.3 eV can differ, since a flatter band nearby can outweigh that state.", "The rest of the states lies in shells that aren't named, such as most elements' outer s, or in no orbital, as between the atoms. Most metals' empty p shells aren't projected on, so their neighbours' counts and shares take in part of that weight.", "The remaining notes are on the crystal's structure and ground state.", "r²SCAN can choose the wrong magnetic order, or give one to a crystal that really has none."], "caution": "The crystal's structure or ground state is in some doubt; see the notes after the results.", "values": {"filled_shells": {"Ag 4d": {"electrons_per_atom": 9.8, "centre_eV": -1.05, "lower_mark_eV": -2.8, "upper_mark_eV": -0.3}, "Pd 4d": {"electrons_per_atom": 8.0, "centre_eV": -3.05, "lower_mark_eV": -6.3, "upper_mark_eV": -1.0}, "F 2p": {"electrons_per_atom": 5.6, "centre_eV": -4.28, "lower_mark_eV": -6.2, "upper_mark_eV": -1.7}}, "shares_within_0.3_eV_of_the_valence_band_top_percent": {"Ag 4d": 64, "F 2p": 25, "Pd 4d": 9, "the rest": 2}, "shares_within_0.3_eV_of_the_conduction_band_bottom_percent": {"Pd 4d": 61, "F 2p": 29, "Ag 4d": 4, "the rest": 5}, "shares_of_the_highest_filled_state_percent": {"Ag 4d": 60, "F 2p": 29, "Pd 4d": 10, "the rest": 1}, "shares_of_the_lowest_empty_state_percent": {"Pd 4d": 64, "F 2p": 26, "Ag 4d": 3, "the rest": 7}}, "structure": {"cell": {"a": 7.368, "b": 10.86, "c": 5.586, "beta": 130.52}, "sites": [["Ag", "4e", 0, 0.1653, 0.25], ["Pd", "4e", 0, 0.5799, 0.25], ["F", "8f", 0.178, 0.2972, 0.7212], ["F", "8f", 0.203, 0.4529, 0.2636]], "relaxed_in": "r²SCAN", "starting_structure": "a calculated one from the Alexandria database"}, "ground_state": {"method": "r²SCAN", "program": "our DFT code", "energy_above_hull_meV_per_atom": 48, "magnetic_order": "antiferromagnetic"}, "notes_on_the_results": {"notes": ["The remaining notes are on the crystal's structure and ground state.", "Another structure of this formula, one from Alexandria in space group P2_1/c, lies 36 meV per atom below the crystal.", "In its magnetic order, a distortion strains the crystal by up to 0.2%, which is averaged out in the structure that is given.", "Without a U, the gap in r²SCAN of a compound with moments on an open d shell can be several times too narrow."]}, "run_times": {"this_property": ["Our DFT code, r²SCAN single point with density of states (24 atoms, 90 k-points, 594-point k-mesh for the density of states, spin-polarised): 3.8 min on 16 vCPUs (Intel Xeon)."]}}